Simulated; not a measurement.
{"formula": "Cd4ZnS5", "space_group": "R3m", "property": "point defect", "of": {"defect": "In on Cd's site", "site": ["Cd", "3a", 0, 0, 0.4019]}, "method": {"name": "HSE06 supercell at one k-point, with the atoms held where r²SCAN left them after a search in PBEsol, and corrected for its size", "program": "VASP 6.6.1, with our DFT code for the band gap and the permittivities, and pydefect 0.10.1 for the correction", "known_error": "Twenty donors' levels were 0.13 eV from measured ones on average, but the eight deeper than 0.1 eV were 0.3 off and the worst 1.2."}, "notes": ["Only the nearest neighbours are listed, so longer bonds may be left out.", "A shallow level's depth isn't the hybrid's own, since the model takes its mass and permittivity from the study in r²SCAN.", "The remaining notes are on the crystal's structure and ground state.", "The gap in r²SCAN is typically 20 to 30% too narrow, by our tests."], "values": {"host_band_gap_eV": 2.2, "stable_charges": [1, 0], "transition_levels": [{"charges": "+1/0", "above_valence_band_eV": 2.17, "below_conduction_band_eV": 0.03, "kind": "shallow donor"}]}, "structure": {"cell": {"a": 4.078, "c": 50.371}, "sites": [["Cd", "3a", 0, 0, 0], ["Cd", "3a", 0, 0, 0.1963], ["Cd", "3a", 0, 0, 0.4019], ["Cd", "3a", 0, 0, 0.5981], ["Zn", "3a", 0, 0, 0.7988], ["S", "3a", 0, 0, 0.0503], ["S", "3a", 0, 0, 0.2465], ["S", "3a", 0, 0, 0.4524], ["S", "3a", 0, 0, 0.6484], ["S", "3a", 0, 0, 0.8449]], "relaxed_in": "r²SCAN", "starting_structure": "a calculated one from the Alexandria database"}, "ground_state": {"method": "r²SCAN", "program": "our DFT code", "energy_above_hull_meV_per_atom": 24, "magnetic_order": "none"}, "notes_on_the_results": {"notes": ["Charges from +1 to −1 were calculated, in a supercell of 70 atoms whose images lie 10.8 Å apart. There, at one mean-value k-point, away from Γ, VASP relaxed 13 defect structures with PBEsol, and then, with r²SCAN, the best at each charge that the defect held. A relaxation stops, often at its first step in the second functional, once it is predicted to gain under 4 meV more in the first or 8 meV in the second, and that gain is counted. One that runs out of steps may have up to 50 meV left. The size correction (after Kumagai and Oba) uses a static permittivity of 8.9 to 9.4 by axis. Of three sites it is on the one that is lowest at a charge of +1, by 0.01 and 0.03 eV in PBEsol. Its other charges were started only there, and on another site its levels may differ. Of the four sites that Cd has, only three were calculated.", "VASP then ran HSE06 on two of the defect's structures and on the perfect cell, with the atoms held. Those are the states that were stable in r²SCAN or might become so, and the hybrid hasn't tested any other charge. The valence-band top is the perfect cell's highest level, moved by r²SCAN's step from its k-point to the true top, and the gap of 2.2 eV is HSE06's by our DFT code.", "As the Fermi level rises through the gap, the defect's charge goes from +1 to 0. (+1/0) is shallow: no deeper state of its electron was found, and a hydrogen-like model with a calculated band mass of 0.17 free-electron masses binds it by roughly 0.028 eV. No negative state was found to be stable in the gap.", "Counting from the valence-band top, the study from r²SCAN's energies, in the same gap, has (+1/0) shallow, about 0.028 eV from the conduction-band bottom by a hydrogen-like model.", "At a charge of +1, it has 4 S at 2.48 Å, where Cd had 4 S at 2.53 Å."]}, "run_times": {"this_property": ["Our DFT code, r²SCAN single point (10 atoms, 49 k-points): 5 s on 4 vCPUs (AMD EPYC 9R45).", "Our DFT code, HSE06 single point (10 atoms, 49 k-points): 45 s on 16 vCPUs (AMD EPYC).", "Our DFT code, r²SCAN single point with band energies (10 atoms, 100 k-points, bands at 4 k-points): 14 s on 4 vCPUs (Intel Xeon 6975P-C).", "Our DFT code, r²SCAN DFPT Γ-point phonons, permittivity and Born charges with their ground state (10 atoms, 100 k-points, further k-points of its own for the field's response): 55 s on 16 vCPUs (AMD EPYC).", "pydefect, finite-size charge corrections, 19 runs: 2 to 6 s each on 4 vCPUs, summing to 48 s.", "Its runs, timed or not, include those on the perfect crystal, and the semilocal search for the defect's structures."]}}